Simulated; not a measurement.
{"formula": "MgP2", "space_group": "P4_32_12", "property": "point defect", "of": {"defect": "interstitial H"}, "method": {"name": "HSE06 supercell at one k-point, with the atoms held where r²SCAN left them after a search in PBEsol, and corrected for its size", "program": "VASP 6.6.1, with our DFT code for the band gap and the permittivities, and pydefect 0.10.1 for the correction", "known_error": "Hydrogen's levels were 0.09 eV from measured ones on average in eight semiconductors."}, "notes": ["Charges from +1 to −1 were calculated, in a supercell of 96 atoms whose images lie 10.6 Å apart. There, at one mean-value k-point, away from Γ, VASP relaxed 13 defect structures with PBEsol, and then, with r²SCAN, the best at each charge that the defect held. A relaxation stops, often at its first step in the second functional, once it is predicted to gain under 4 meV more in the first or 8 meV in the second, and that gain is counted. One that runs out of steps may have up to 50 meV left. The size correction (after Kumagai and Oba) uses a static permittivity of 8.1 to 8.8 by axis.", "Only its likeliest places were calculated, so a lower one may have been missed. Only the nearest neighbours are listed, so longer bonds may be left out.", "The remaining notes are on the crystal's structure and ground state.", "The gap in r²SCAN is typically 20 to 30% too narrow, by our tests."], "values": {"host_band_gap_eV": 2.15, "stable_charges": [1, -1], "transition_levels": [{"charges": "+1/-1", "above_valence_band_eV": 1.32, "below_conduction_band_eV": 0.84}]}, "structure": {"cell": {"a": 5.31, "c": 19.639}, "sites": [["Mg", "8b", 0.1256, 0.3535, 0.1991], ["P", "8b", 0.0191, 0.0225, 0.6272], ["P", "8b", 0.196, 0.7199, 0.436]], "relaxed_in": "r²SCAN", "starting_structure": "a guess, made by putting other elements into another crystal's structure, and relaxing or resizing it with learned potentials"}, "ground_state": {"method": "r²SCAN", "program": "our DFT code", "energy_above_hull_meV_per_atom": 60, "magnetic_order": "none"}, "notes_on_the_results": {"notes": ["VASP then ran HSE06 on three of the defect's structures and on the perfect cell, with the atoms held. Those are the states that were stable in r²SCAN or might become so, and the hybrid hasn't tested any other charge. The valence-band top is the perfect cell's highest level, moved by r²SCAN's step from its k-point to the true top, and the gap of 2.2 eV is HSE06's by our DFT code.", "As the Fermi level rises through the gap, the defect's charge goes from +1 to −1. (+1/−1) lies 1.32 eV above the valence-band top and 0.84 eV below the conduction-band bottom. It takes more than one electron at once (negative U), and there the charge 0 lies 0.66 eV higher.", "Counting from the valence-band top, the study from r²SCAN's energies, in the same gap, has (+1/−1) at 1.27 eV.", "At a charge of +1, it has 1 P at 1.42 Å. At a charge of −1, it has 2 Mg at 1.87 Å."]}, "run_times": {"this_property": ["Our DFT code, r²SCAN single point (24 atoms, 18 k-points): 14 s on 4 vCPUs (AMD EPYC).", "Our DFT code, HSE06 single point with band energies (24 atoms, 18 k-points, bands at 3 k-points): 2.5 min on 16 vCPUs (Intel Xeon).", "Our DFT code, r²SCAN single point with band energies (24 atoms, 36 k-points, bands at 4 k-points): 16 s on 4 vCPUs (AMD EPYC).", "Our DFT code, r²SCAN DFPT Γ-point phonons, permittivity and Born charges with their ground state (24 atoms, 32 k-points, further k-points of its own for the field's response): 2.0 min on 16 vCPUs (AMD EPYC).", "pydefect, finite-size charge corrections, 15 runs: 2 to 3 s each on 4 vCPUs (AMD EPYC), summing to 41 s.", "Its runs, timed or not, include those on the perfect crystal, and the semilocal search for the defect's structures."]}}